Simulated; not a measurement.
{"formula": "Co9Se8", "space_group": "Fm-3m", "property": "relaxed structure and formation energy", "method": {"name": "r²SCAN", "program": "dft", "known_error": "On magnetic metals in our tests, it missed measured formation enthalpies by 0.08 eV per atom and volumes by 2% on average. Its competing phases and elements may have used any of our builds. Put on one zero, their energies agreed within 0.13 meV per atom in nine of ten, but about one magnetic run in fifty ended in another state."}, "notes": ["A learned potential took the relaxation's first steps, and DFT finished it. No distortion of lower symmetry was looked for, except any that an order of spins or orbitals brings, so the crystal may be unstable against one.", "The hull is built from a list of measured and predicted phases of these elements, in the same method. Most of those were relaxed by a learned potential and then loosely by DFT, which in a few left the potential's cell as it was.", "In our tests the cohesive energies of 22 transition metals missed by 0.4 eV per atom on average, and a compound carries its elements' errors in proportion.", "The states at the Fermi level are averaged over about 0.1 eV.", "A label such as Co1 counts that element's sites, in the structure's order.", "The formation energy is relative to ferromagnetic fcc Co (lower in r²SCAN than its usual form) and trigonal Se.", "Our list of phases has no other structure of this formula, so none was compared.", "r²SCAN can give a metal moments that are too large, or that the real one lacks, and can choose the wrong order.", "r²SCAN puts the magnetic metals Cr, Fe and Co too low in energy beside many of their compounds, so this crystal's energy above the hull may be too high."], "caution": "Some of these results are doubtful; see the notes after them.", "structure": {"cell": {"a": 10.42}, "sites": [["Co", "4a", 0, 0, 0], ["Co", "32f", 0.378, 0.378, 0.378], ["Se", "8c", 0.25, 0.25, 0.25], ["Se", "24e", 0.2358, 0, 0]], "relaxed_in": "r²SCAN", "before_relaxation": {"source": "a calculated one from the Materials Project", "space_group": "Fm-3m", "cell": {"a": 10.229}, "sites": [["Co", "4a", 0, 0, 0], ["Co", "32f", 0.3767, 0.3767, 0.3767], ["Se", "8c", 0.25, 0.25, 0.25], ["Se", "24e", 0.2364, 0, 0]]}}, "values": {"formation_energy_eV_per_atom": -0.198, "energy_above_hull_meV_per_atom": 88, "cohesive_energy_eV_per_atom": 3.89, "band_gap_eV": 0.0, "states_at_fermi_level_per_eV_per_atom": 0.53, "unenhanced_sommerfeld_coefficient_mJ_per_K2_per_mol_of_atoms": 1.25, "density_g_per_cm3": 6.82, "volume_Å3_per_atom": 16.64, "magnetic_order": "ferrimagnetic", "kind_of_order_is_decided_in_this_method": false, "net_moment_μB_per_formula_unit": 0.56, "dimensions_of_bonding": 3, "is_polar": false, "nearest_neighbours_Å": {"Co–Se": 2.31}, "neighbours": {"Co1": "6 Se at 2.46 Å [CoSe₆ octahedron]", "Co2": "4 Se (1 at 2.31 and 3 at 2.33 Å) and 3 Co at 2.54 Å [CoSe₄ tetrahedron, angles 105 to 113°]", "Se1": "4 Co at 2.31 Å", "Se2": "5 Co (4 at 2.33 and 1 at 2.46 Å)"}, "lowest_mixture_of_other_formulas": [{"formula": "CoSe", "space_group": "F-43m", "share_of_atoms": 0.941, "formation_energy_eV_per_atom": -0.304, "structure_is_by_analogy": true}, {"formula": "Co", "share_of_atoms": 0.059}], "energy_above_that_mixture_meV_per_atom": 88}, "measured": ["Measured: formation enthalpy -617.6 kJ/mol (298.15 K, direct synthesis calorimetry).", "Measured: formation enthalpy -617.6 kJ/mol, or -0.3765 eV/atom (298.15 K, direct synthesis calorimetry)."], "notes_on_the_results": {"notes": ["Through its 6 Se, Co1 shares corners with 24 Co (Co–Se–Co 129°). Through its 4 Se, Co2 shares edges with 3 Co, and corners with 9 Co (Co–Se–Co 101 to 129°).", "The relaxed crystal is itself among the listed phases, one from the Materials Project, and the Materials Project or the COD lists a sample in its space group.", "The magnetic order is undecided, since the lowest states are too close to rank with confidence.", "In its magnetic order, a distortion strains the crystal by up to 0.5% and shifts atoms by up to 0.02 Å, which is averaged out in the structure that is given. Before that averaging, Co1 has 6 Se (2 at 2.43 and 4 at 2.47 Å); half of Co2 has 4 Se (1 at 2.31 and 3 at 2.33 Å) and half has 4 Se (1 at 2.30, 2 at 2.32 and 1 at 2.35 Å)."]}, "run_times": {"relaxation_and_ground_state": ["r²SCAN single point, 2 runs (17 atoms, spin-polarised): 65 s (4×4×4 k-mesh) and 1.9 min (6×6×6 k-mesh, light settings) on 4 vCPUs (AMD EPYC).", "r²SCAN single point (34 atoms, 108 k-points, spin-polarised, light settings): 9.3 min on 16 vCPUs (AMD EPYC).", "r²SCAN relaxation, with its SCF unconverged (17 atoms, 5×5×5 k-mesh, spin-polarised): 70 s on 16 vCPUs (AMD EPYC).", "r²SCAN relaxation (17 atoms, 5×5×5 k-mesh, spin-polarised, 6 steps): 7.9 min on 16 vCPUs (AMD EPYC).", "r²SCAN single point, 7 runs (17 atoms, light settings): from 16 s (6×6×6 k-mesh) to 64 s (5×5×5 k-mesh, spin-polarised) on 4 vCPUs (AMD EPYC), summing to 4.1 min.", "r²SCAN single point, 31 runs (spin-polarised): from 13 s (17 atoms, 5×5×5 k-mesh, light settings) to 1.9 min (34 atoms, 216 k-points) on 16 vCPUs (AMD EPYC), summing to 21 min.", "r²SCAN relaxation, 3 runs (spin-polarised): from 24 s (17 atoms, 5×5×5 k-mesh, 6 steps) to 1.7 min (34 atoms, 72 k-points, 6 steps) on 16 vCPUs (AMD EPYC), summing to 3.0 min.", "r²SCAN single point with band energies (17 atoms, 300 k-points, bands at 153 k-points, spin-polarised): 69 s on 16 vCPUs (AMD EPYC).", "Together these used 12 vCPU-hours."]}}